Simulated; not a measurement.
{"formula": "Sr2CuFeO3S", "space_group": "P4/nmm", "property": "electric field gradients and quadrupole couplings", "method": {"name": "r²SCAN", "program": "dft", "known_error": "In our tests on 74 crystals, none a known magnet or with a U, 83 quadrupole couplings lay typically 10% from the measured ones, but small ones can be far off, and in four salts with nearly degenerate d orbitals Fe's Mössbauer splittings were mostly 1.6 to 3 times too large."}, "notes": ["The gradients are for atoms at rest. Vzz is the tensor's principal value of largest size. A coupling is the size of eQVzz/h, for the isotope's tabulated quadrupole moment Q (Stone, IAEA, INDC(NDS)-0833, 2021). A site's number counts its element's sites in the structure's order.", "The gradients are those of the magnetic state, whose order, uneven filling of the orbitals or slight distortion can give a site a gradient or an asymmetry that the structure's symmetry forbids. Where it makes a site's atoms differ, the largest is given. An NQR line leaves out the hyperfine field of that order, which would split it.", "The remaining notes are on the crystal's structure and ground state.", "r²SCAN can choose the wrong magnetic order, or give one to a crystal that really has none."], "caution": "Some of these results are doubtful; see the notes after them.", "structure": {"origin_choice": 2, "cell": {"a": 3.883, "c": 15.687}, "sites": [["Sr", "2c", 0.25, 0.25, 0.1841], ["Sr", "2c", 0.25, 0.25, 0.4117], ["Cu", "2a", 0.75, 0.25, 0], ["Fe", "2c", 0.25, 0.25, 0.6898], ["O", "2c", 0.25, 0.25, 0.5688], ["O", "4f", 0.75, 0.25, 0.2883], ["S", "2c", 0.25, 0.25, 0.9102]], "relaxed_in": "r²SCAN", "starting_structure": "a calculated one from the Materials Project"}, "values": {"sites": {"Sr1": {"Vzz_1e21_V_per_m2": -1.26, "asymmetry": 0.0, "isotope": "87Sr", "quadrupole_coupling_size_MHz": 9.28, "highest_NQR_line_MHz": 1.55}, "Sr2": {"Vzz_1e21_V_per_m2": -4.89, "asymmetry": 0.0, "isotope": "87Sr", "quadrupole_coupling_size_MHz": 36.0, "highest_NQR_line_MHz": 6.01}, "Cu": {"Vzz_1e21_V_per_m2": 0.108, "asymmetry": 0.0, "Vzz_axis": "along c", "isotope": "63Cu", "quadrupole_coupling_size_MHz": 0.577, "highest_NQR_line_MHz": 0.288}, "Fe": {"Vzz_1e21_V_per_m2": 3.5, "asymmetry": 0.0}, "O1": {"Vzz_1e21_V_per_m2": 1.46, "asymmetry": 0.01, "isotope": "17O", "quadrupole_coupling_size_MHz": 0.906, "highest_NQR_line_MHz": 0.272}, "O2": {"Vzz_1e21_V_per_m2": 5.36, "asymmetry": 0.82, "isotope": "17O", "quadrupole_coupling_size_MHz": 3.32, "highest_NQR_line_MHz": 0.903}, "S": {"Vzz_1e21_V_per_m2": 1.34, "asymmetry": 0.0, "isotope": "33S", "quadrupole_coupling_size_MHz": 2.25, "highest_NQR_line_MHz": 1.12}}}, "ground_state": {"method": "r²SCAN", "program": "dft", "energy_above_hull_meV_per_atom": 0, "magnetic_order": "antiferromagnetic"}, "notes_on_the_results": {"notes": ["By Löwdin's projections, Cu's d orbitals hold 9.83 electrons, and dxy + dx²−y² − (dxz + dyz)/2 − dz² is +0.01, with z along the axis of Vzz. These counts move charge from anions to cations, so they compare only between sites with like neighbours, and to about 0.03 electron. A positive imbalance makes Vzz more positive, but uneven p orbitals, which aren't counted, often outweigh it.", "Where the asymmetry is near 1, Vzz's sign and axis say little.", "The remaining notes are on the crystal's structure and ground state.", "Without a U, the gap in r²SCAN of a compound with moments on an open d shell can be several times too narrow."]}, "run_times": {"this_property": ["r²SCAN single point with electric field gradients (32 atoms, 100 k-points, spin-polarised): 50 s on 16 vCPUs (AMD EPYC).", "r²SCAN single point (32 atoms, 100 k-points, spin-polarised): 37 s on 16 vCPUs (AMD EPYC).", "Together these used 23 vCPU-minutes."]}}